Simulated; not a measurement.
{"material": "amorphous Sr₀.₉Y₀.₁O₁.₀₅ on 4H-SiC", "family": "amorphous insulators on GaN and silicon carbide", "design": {"channel": "4H-SiC", "host": "Sr", "guest": "Y", "share": 0.1, "nitrogen": 0}, "what": "one periodic stack of amorphous Sr₀.₉Y₀.₁O₁.₀₅ and 4H-SiC(0001), with two interfaces", "formula": "Sr41Y4C120H24O59Si120", "method": "Quenched from the melt with the learned potential PET-MAD, and partly relaxed in r²SCAN with the channel's inner planes held. The barriers use this stack's line-up, HSE06 edges for the channel, and dielectric-dependent PBE0 edges for the vibrating glass. The channel is two mirrored halves, whose backs are capped with hydrogen and face each other across a gap.", "check_against_measurements": {"summary": "Barriers for holes were compared with 18 photoemission values from three groups, mostly of simple oxides on GaN. A change of insulator within one group's values was 0.63 eV off, against 1.03 eV for predicting no change, but among the metal oxides alone it was hardly better than predicting no change. Barriers for electrons failed the same check (1.6 eV off, no better than no change), and oxynitrides, the interface's own dipole and the other properties are unchecked.", "properties": {"barrier for holes": {"bar": "missed, with an error in a change of 0.63 eV, where 0.5 was allowed and predicting no change gives 1.03", "least_change_taken_as_resolved": "0.65 eV"}}, "failed": {"barrier for electrons": "an error in a change of 1.63 eV, against a bar of 0.50 and 1.60 for predicting no change"}}, "known_limit": "Against 12 measured cases on GaN and SiC, ten of this method's conduction edges were within about 0.8 eV, as often high as low. MgO's was about 3 eV too low, and that of an oxide of Al and Ti 1.5 eV too high. So a change in the barrier for electrons between insulators was no better than predicting none.", "caveats": ["By our own rule, a cell is partly crystallised if its cations' strongest Bragg peak is over half a perfect crystal's. Glassy ones have 0.15 to 0.4 of it, and some lie between.", "The hybrid's gaps of these glasses can miss those of real films by about 2 eV either way. Silica's is 9.9 eV against a measured 8.9 (Afanas'ev and Stesmans, 2000), and MgO's barriers on GaN are 2.3 eV for holes and 0.1 for electrons, against a measured 1.2 and 2.8 (Supardan and colleagues, 2019)."], "quench_ps": 13.8, "partly_crystallised": false, "strongest_bragg_peak_of_the_cations": 0.36, "barriers_ev": {"electrons": -1.348, "holes": 2.553}, "r2scan_gap_at_one_k_point_ev": 0.788, "largest_force_left_ev_angstrom": 0.128, "structure_from_learned_potential": {"lattice_angstrom": [[9.228, 5.328, 0.0], [-9.228, 5.328, 0.0], [0.0, 0.0, 51.514]], "sites_fractional": [["Si", 0.0025, 0.5023, 0.5336], ["Si", 0.1745, 0.8382, 0.5331], ["Si", 0.9995, 0.9933, 0.534], ["Si", 0.1658, 0.3358, 0.5329], ["Si", 0.3358, 0.6699, 0.5319], ["Si", 0.3362, 0.1709, 0.5345], ["Si", 0.4991, 0.5097, 0.5329], ["Si", 0.6714, 0.8344, 0.5217], ["Si", 0.5055, 0.007, 0.5317], ["Si", 0.67, 0.3361, 0.5328], ["Si", 0.8327, 0.6646, 0.5336], ["Si", 0.8322, 0.1637, 0.533], ["C", 0.1694, 0.6692, 0.5202], ["C", 0.3378, 0.0056, 0.5202], ["C", 0.1665, 0.1663, 0.5216], ["C", 0.3318, 0.5021, 0.5195], ["C", 0.5034, 0.8366, 0.5192], ["C", 0.5011, 0.3389, 0.5213], ["C", 0.6692, 0.6664, 0.5187], ["C", 0.8384, 0.0017, 0.5191], ["C", 0.6699, 0.1695, 0.5195], ["C", 0.8362, 0.5016, 0.5202], ["C", 0.0023, 0.831, 0.5206], ["C", 0.9986, 0.3331, 0.5205], ["Si", 0.1661, 0.6664, 0.4836], ["Si", 0.3339, 0.0018, 0.4836], ["Si", 0.1671, 0.1664, 0.4842], ["Si", 0.3321, 0.4994, 0.4833], ["Si", 0.4991, 0.8338, 0.4821], ["Si", 0.4994, 0.3338, 0.4841], ["Si", 0.6672, 0.665, 0.482], ["Si", 0.8359, 0.0018, 0.4822], ["Si", 0.6674, 0.1681, 0.4833], ["Si", 0.8344, 0.5003, 0.4837], ["Si", 0.0009, 0.8327, 0.4839], ["Si", 0.9995, 0.3337, 0.4838], ["C", 0.1667, 0.5, 0.471], ["C", 0.3333, 0.8333, 0.471], ["C", 0.1667, 1.0, 0.471], ["C", 0.3333, 0.3333, 0.471], ["C", 0.5, 0.6667, 0.471], ["C", 0.5, 0.1667, 0.471], ["C", 0.6667, 0.5, 0.471], ["C", 0.8333, 0.8333, 0.471], ["C", 0.6667, 1.0, 0.471], ["C", 0.8333, 0.3333, 0.471], ["C", 0.0, 0.6667, 0.471], ["C", 0.0, 0.1667, 0.471], ["Si", 0.1667, 0.5, 0.4342], ["Si", 0.3333, 0.8333, 0.4342], ["Si", 0.1667, 1.0, 0.4342], ["Si", 0.3333, 0.3333, 0.4342], ["Si", 0.5, 0.6667, 0.4342], ["Si", 0.5, 0.1667, 0.4342], ["Si", 0.6667, 0.5, 0.4342], ["Si", 0.8333, 0.8333, 0.4342], ["Si", 0.6667, 1.0, 0.4342], ["Si", 0.8333, 0.3333, 0.4342], ["Si", 0.0, 0.6667, 0.4342], ["Si", 0.0, 0.1667, 0.4342], ["C", 0.1667, 0.6667, 0.422], ["C", 0.3333, 0.0, 0.422], ["C", 0.1667, 0.1667, 0.422], ["C", 0.3333, 0.5, 0.422], ["C", 0.5, 0.8333, 0.422], ["C", 0.5, 0.3333, 0.422], ["C", 0.6667, 0.6667, 0.422], ["C", 0.8333, 0.0, 0.422], ["C", 0.6667, 0.1667, 0.422], ["C", 0.8333, 0.5, 0.422], ["C", 0.0, 0.8333, 0.422], ["C", 0.0, 0.3333, 0.422], ["Si", 0.1667, 0.6667, 0.3853], ["Si", 0.3333, 0.0, 0.3853], ["Si", 0.1667, 0.1667, 0.3853], ["Si", 0.3333, 0.5, 0.3853], ["Si", 0.5, 0.8333, 0.3853], ["Si", 0.5, 0.3333, 0.3853], ["Si", 0.6667, 0.6667, 0.3853], ["Si", 0.8333, 0.0, 0.3853], ["Si", 0.6667, 0.1667, 0.3853], ["Si", 0.8333, 0.5, 0.3853], ["Si", 0.0, 0.8333, 0.3853], ["Si", 0.0, 0.3333, 0.3853], ["C", 1.0, 0.5, 0.3732], ["C", 0.1667, 0.8333, 0.3732], ["C", 0.0, 0.0, 0.3732], ["C", 0.1667, 0.3333, 0.3732], ["C", 0.3333, 0.6667, 0.3732], ["C", 0.3333, 0.1667, 0.3732], ["C", 0.5, 0.5, 0.3732], ["C", 0.6667, 0.8333, 0.3732], ["C", 0.5, 1.0, 0.3732], ["C", 0.6667, 0.3333, 0.3732], ["C", 0.8333, 0.6667, 0.3732], ["C", 0.8333, 0.1667, 0.3732], ["Si", 1.0, 0.5, 0.3365], ["Si", 0.1667, 0.8333, 0.3365], ["Si", 0.0, 0.0, 0.3365], ["Si", 0.1667, 0.3333, 0.3365], ["Si", 0.3333, 0.6667, 0.3365], ["Si", 0.3333, 0.1667, 0.3365], ["Si", 0.5, 0.5, 0.3365], ["Si", 0.6667, 0.8333, 0.3365], ["Si", 0.5, 1.0, 0.3365], ["Si", 0.6667, 0.3333, 0.3365], ["Si", 0.8333, 0.6667, 0.3365], ["Si", 0.8333, 0.1667, 0.3365], ["C", 0.1667, 0.6667, 0.3242], ["C", 0.3333, 0.0, 0.3242], ["C", 0.1667, 0.1667, 0.3242], ["C", 0.3333, 0.5, 0.3242], ["C", 0.5, 0.8333, 0.3242], ["C", 0.5, 0.3333, 0.3242], ["C", 0.6667, 0.6667, 0.3242], ["C", 0.8333, 0.0, 0.3242], ["C", 0.6667, 0.1667, 0.3242], ["C", 0.8333, 0.5, 0.3242], ["C", 0.0, 0.8333, 0.3242], ["C", 0.0, 0.3333, 0.3242], ["H", 0.1667, 0.6667, 0.3035], ["H", 0.3333, 0.0, 0.3035], ["H", 0.1667, 0.1667, 0.3035], ["H", 0.3333, 0.5, 0.3035], ["H", 0.5, 0.8333, 0.3035], ["H", 0.5, 0.3333, 0.3035], ["H", 0.6667, 0.6667, 0.3035], ["H", 0.8333, 0.0, 0.3035], ["H", 0.6667, 0.1667, 0.3035], ["H", 0.8333, 0.5, 0.3035], ["H", 0.0, 0.8333, 0.3035], ["H", 0.0, 0.3333, 0.3035], ["Si", 0.0042, 0.4989, 0.9976], ["Si", 0.1653, 0.8308, 0.0001], ["Si", 0.995, 0.0104, 0.9987], ["Si", 0.1767, 0.3369, 0.999], ["Si", 0.3328, 0.6714, 0.0011], ["Si", 0.3225, 0.1587, 0.9983], ["Si", 0.5008, 0.4982, 0.0095], ["Si", 0.6617, 0.829, 0.9996], ["Si", 0.4968, 0.9981, 0.9987], ["Si", 0.664, 0.3343, 0.9983], ["Si", 0.8385, 0.6704, 0.997], ["Si", 0.8269, 0.1652, 0.9981], ["C", 0.1639, 0.6643, 0.0128], ["C", 0.3318, 0.9988, 0.012], ["C", 0.1656, 0.1683, 0.0124], ["C", 0.3361, 0.5045, 0.0134], ["C", 0.4998, 0.8348, 0.0127], ["C", 0.4946, 0.3276, 0.012], ["C", 0.6698, 0.6658, 0.0122], ["C", 0.8257, 0.9985, 0.0119], ["C", 0.6632, 0.1678, 0.0114], ["C", 0.8349, 0.501, 0.0103], ["C", 0.9991, 0.8387, 0.0108], ["C", 0.002, 0.3311, 0.0104], ["Si", 0.1656, 0.6662, 0.0488], ["Si", 0.3329, 0.9996, 0.0484], ["Si", 0.1658, 0.1662, 0.0486], ["Si", 0.3324, 0.5006, 0.05], ["Si", 0.5003, 0.8348, 0.0488], ["Si", 0.4989, 0.3306, 0.0494], ["Si", 0.669, 0.668, 0.0495], ["Si", 0.832, 0.0004, 0.0484], ["Si", 0.6665, 0.1669, 0.0481], ["Si", 0.8346, 0.5004, 0.0476], ["Si", 0.9999, 0.8344, 0.0479], ["Si", 0.9998, 0.3323, 0.0477], ["C", 0.1667, 0.5, 0.061], ["C", 0.3333, 0.8333, 0.061], ["C", 0.1667, 1.0, 0.061], ["C", 0.3333, 0.3333, 0.061], ["C", 0.5, 0.6667, 0.061], ["C", 0.5, 0.1667, 0.061], ["C", 0.6667, 0.5, 0.061], ["C", 0.8333, 0.8333, 0.061], ["C", 0.6667, 1.0, 0.061], ["C", 0.8333, 0.3333, 0.061], ["C", 0.0, 0.6667, 0.061], ["C", 0.0, 0.1667, 0.061], ["Si", 0.1667, 0.5, 0.0978], ["Si", 0.3333, 0.8333, 0.0978], ["Si", 0.1667, 1.0, 0.0978], ["Si", 0.3333, 0.3333, 0.0978], ["Si", 0.5, 0.6667, 0.0978], ["Si", 0.5, 0.1667, 0.0978], ["Si", 0.6667, 0.5, 0.0978], ["Si", 0.8333, 0.8333, 0.0978], ["Si", 0.6667, 1.0, 0.0978], ["Si", 0.8333, 0.3333, 0.0978], ["Si", 0.0, 0.6667, 0.0978], ["Si", 0.0, 0.1667, 0.0978], ["C", 0.1667, 0.6667, 0.11], ["C", 0.3333, 0.0, 0.11], ["C", 0.1667, 0.1667, 0.11], ["C", 0.3333, 0.5, 0.11], ["C", 0.5, 0.8333, 0.11], ["C", 0.5, 0.3333, 0.11], ["C", 0.6667, 0.6667, 0.11], ["C", 0.8333, 0.0, 0.11], ["C", 0.6667, 0.1667, 0.11], ["C", 0.8333, 0.5, 0.11], ["C", 0.0, 0.8333, 0.11], ["C", 0.0, 0.3333, 0.11], ["Si", 0.1667, 0.6667, 0.1466], ["Si", 0.3333, 0.0, 0.1466], ["Si", 0.1667, 0.1667, 0.1466], ["Si", 0.3333, 0.5, 0.1466], ["Si", 0.5, 0.8333, 0.1466], ["Si", 0.5, 0.3333, 0.1466], ["Si", 0.6667, 0.6667, 0.1466], ["Si", 0.8333, 0.0, 0.1466], ["Si", 0.6667, 0.1667, 0.1466], ["Si", 0.8333, 0.5, 0.1466], ["Si", 0.0, 0.8333, 0.1466], ["Si", 0.0, 0.3333, 0.1466], ["C", 1.0, 0.5, 0.1587], ["C", 0.1667, 0.8333, 0.1587], ["C", 0.0, 0.0, 0.1587], ["C", 0.1667, 0.3333, 0.1587], ["C", 0.3333, 0.6667, 0.1587], ["C", 0.3333, 0.1667, 0.1587], ["C", 0.5, 0.5, 0.1587], ["C", 0.6667, 0.8333, 0.1587], ["C", 0.5, 1.0, 0.1587], ["C", 0.6667, 0.3333, 0.1587], ["C", 0.8333, 0.6667, 0.1587], ["C", 0.8333, 0.1667, 0.1587], ["Si", 1.0, 0.5, 0.1955], ["Si", 0.1667, 0.8333, 0.1955], ["Si", 0.0, 0.0, 0.1955], ["Si", 0.1667, 0.3333, 0.1955], ["Si", 0.3333, 0.6667, 0.1955], ["Si", 0.3333, 0.1667, 0.1955], ["Si", 0.5, 0.5, 0.1955], ["Si", 0.6667, 0.8333, 0.1955], ["Si", 0.5, 1.0, 0.1955], ["Si", 0.6667, 0.3333, 0.1955], ["Si", 0.8333, 0.6667, 0.1955], ["Si", 0.8333, 0.1667, 0.1955], ["C", 0.1667, 0.6667, 0.2078], ["C", 0.3333, 0.0, 0.2078], ["C", 0.1667, 0.1667, 0.2078], ["C", 0.3333, 0.5, 0.2078], ["C", 0.5, 0.8333, 0.2078], ["C", 0.5, 0.3333, 0.2078], ["C", 0.6667, 0.6667, 0.2078], ["C", 0.8333, 0.0, 0.2078], ["C", 0.6667, 0.1667, 0.2078], ["C", 0.8333, 0.5, 0.2078], ["C", 0.0, 0.8333, 0.2078], ["C", 0.0, 0.3333, 0.2078], ["H", 0.1667, 0.6667, 0.2285], ["H", 0.3333, 0.0, 0.2285], ["H", 0.1667, 0.1667, 0.2285], ["H", 0.3333, 0.5, 0.2285], ["H", 0.5, 0.8333, 0.2285], ["H", 0.5, 0.3333, 0.2285], ["H", 0.6667, 0.6667, 0.2285], ["H", 0.8333, 0.0, 0.2285], ["H", 0.6667, 0.1667, 0.2285], ["H", 0.8333, 0.5, 0.2285], ["H", 0.0, 0.8333, 0.2285], ["H", 0.0, 0.3333, 0.2285], ["Sr", 0.0453, 0.4218, 0.8161], ["Y", 0.2403, 0.7292, 0.9375], ["O", 0.1543, 0.6229, 0.8478], ["Sr", 0.5347, 0.3958, 0.5903], ["O", 0.6771, 0.2798, 0.9051], ["O", 0.7808, 0.5406, 0.722], ["O", 0.5467, 0.1947, 0.6175], ["O", 0.308, 0.1462, 0.9672], ["O", 0.2929, 0.4342, 0.619], ["O", 0.2732, 0.9289, 0.9157], ["Sr", 0.7997, 0.5256, 0.6725], ["Sr", 0.9551, 0.9757, 0.6522], ["O", 0.3551, 0.6915, 0.5631], ["O", 0.5464, 0.6819, 0.735], ["Sr", 0.4873, 0.8508, 0.7038], ["O", 0.1547, 0.3892, 0.7327], ["Sr", 0.341, 0.401, 0.7004], ["Sr", 0.1846, 0.982, 0.7047], ["O", 0.673, 0.3327, 0.564], ["O", 0.7615, 0.7092, 0.7824], ["O", 0.2391, 0.7898, 0.7312], ["O", 0.8805, 0.4972, 0.7945], ["Sr", 0.555, 0.19, 0.8643], ["O", 0.0119, 0.5077, 0.5655], ["Sr", 0.1104, 0.1564, 0.594], ["Sr", 0.6047, 0.5009, 0.7559], ["O", 0.6644, 0.0621, 0.7301], ["O", 0.3968, 0.6762, 0.9172], ["O", 0.9907, 0.8862, 0.8491], ["Sr", 0.3884, 0.0034, 0.7615], ["O", 0.8208, 0.1346, 0.5638], ["O", 0.0669, 0.5962, 0.9082], ["Sr", 0.6156, 0.2363, 0.7095], ["O", 0.4862, 0.884, 0.7855], ["O", 0.6442, 0.337, 0.9674], ["Sr", 0.0776, 0.3672, 0.6502], ["O", 0.9838, 0.9885, 0.7329], ["O", 0.8117, 0.1613, 0.9665], ["Sr", 0.3824, 0.2, 0.651], ["O", 0.8765, 0.3452, 0.6843], ["Sr", 0.4554, 0.5661, 0.9507], ["O", 0.144, 0.183, 0.6754], ["Sr", 0.2259, 0.786, 0.6486], ["O", 0.6464, 0.7998, 0.9686], ["Sr", 0.6682, 0.2831, 0.8064], ["Sr", 0.1901, 0.0322, 0.8203], ["Sr", 0.6039, 0.857, 0.5806], ["O", 0.6045, 0.4069, 0.8373], ["O", 0.9912, 0.7811, 0.6757], ["Sr", 0.3897, 0.4102, 0.8177], ["O", 0.3338, 0.6679, 0.97], ["O", 0.1897, 0.8506, 0.7917], ["Sr", 0.4747, 0.1511, 0.9374], ["O", 0.1937, 0.9767, 0.6209], ["O", 0.8406, 0.6786, 0.9657], ["Sr", 0.9195, 0.1651, 0.7118], ["O", 0.8106, 0.6535, 0.5644], ["O", 0.1946, 0.8504, 0.5645], ["O", 0.5132, 0.0005, 0.563], ["O", 0.9023, 0.1484, 0.6261], ["Sr", 0.0834, 0.5538, 0.7088], ["Sr", 0.083, 0.934, 0.9433], ["Sr", 0.4748, 0.6325, 0.6478], ["O", 0.3554, 0.9724, 0.8435], ["Sr", 0.1537, 0.8186, 0.875], ["O", 0.0369, 0.2833, 0.892], ["Sr", 0.2355, 0.5314, 0.884], ["O", 0.0157, 0.497, 0.9659], ["Sr", 0.8234, 0.298, 0.5934], ["O", 0.1657, 0.8181, 0.969], ["Sr", 0.0251, 0.2868, 0.942], ["Sr", 0.3233, 0.6348, 0.758], ["O", 0.9809, 0.9744, 0.5648], ["O", 0.4554, 0.8505, 0.6184], ["Sr", 0.9534, 0.1095, 0.8558], ["O", 0.2843, 0.6094, 0.6773], ["Sr", 0.7853, 0.7711, 0.7091], ["O", 0.4387, 0.0321, 0.6775], ["O", 0.5056, 0.5473, 0.5632], ["Sr", 0.1947, 0.2069, 0.7571], ["Sr", 0.0031, 0.7266, 0.592], ["O", 0.9896, 0.0415, 0.9681], ["O", 0.3754, 0.2179, 0.7256], ["Sr", 0.8929, 0.392, 0.88], ["Sr", 0.9767, 0.7015, 0.7651], ["O", 0.412, 0.2563, 0.7848], ["Y", 0.2127, 0.5341, 0.5906], ["O", 0.2216, 0.3631, 0.9686], ["Sr", 0.6432, 0.054, 0.646], ["O", 0.4929, 0.9875, 0.9671], ["O", 0.1361, 0.2358, 0.8237], ["O", 0.0746, 0.5659, 0.6205], ["O", 0.2974, 0.5704, 0.8017], ["Sr", 0.6959, 0.8896, 0.7668], ["Sr", 0.8206, 0.651, 0.8247], ["Y", 0.3174, 0.7881, 0.8169], ["O", 0.1665, 0.3483, 0.5645], ["O", 0.7997, 0.235, 0.8417], ["O", 0.341, 0.1729, 0.5668], ["Sr", 0.8321, 0.4918, 0.9394], ["Sr", 0.6532, 0.9616, 0.9403], ["O", 0.5428, 0.457, 0.667], ["Y", 0.3766, 0.0126, 0.5931], ["O", 0.7, 0.8781, 0.6734]]}, "structure_after_r2scan": {"lattice_angstrom": [[9.228, 5.328, 0.0], [-9.228, 5.328, 0.0], [0.0, 0.0, 51.514]], "sites_fractional": [["Si", 0.0002, 0.4993, 0.5335], ["Si", 0.1703, 0.8346, 0.5323], ["Si", 0.9972, 0.9899, 0.5332], ["Si", 0.1657, 0.3339, 0.5321], ["Si", 0.3316, 0.6666, 0.5317], ["Si", 0.3327, 0.1688, 0.5334], ["Si", 0.4988, 0.5102, 0.5327], ["Si", 0.6707, 0.8341, 0.5223], ["Si", 0.5063, 0.0035, 0.5324], ["Si", 0.6668, 0.3347, 0.533], ["Si", 0.8317, 0.6639, 0.5336], ["Si", 0.8356, 0.165, 0.533], ["C", 0.1666, 0.6666, 0.5201], ["C", 0.3377, 0.0034, 0.5206], ["C", 0.1642, 0.164, 0.5211], ["C", 0.3313, 0.501, 0.5194], ["C", 0.5012, 0.8336, 0.5195], ["C", 0.4993, 0.3381, 0.5213], ["C", 0.6687, 0.6666, 0.5188], ["C", 0.837, 0.0011, 0.5191], ["C", 0.6698, 0.1683, 0.5203], ["C", 0.834, 0.4995, 0.5206], ["C", 0.0006, 0.829, 0.5201], ["C", 0.9994, 0.333, 0.5202], ["Si", 0.1655, 0.6656, 0.4835], ["Si", 0.3343, 0.0015, 0.4837], ["Si", 0.1664, 0.1658, 0.4839], ["Si", 0.3321, 0.4993, 0.4832], ["Si", 0.4991, 0.8333, 0.4821], ["Si", 0.4992, 0.334, 0.484], ["Si", 0.6673, 0.6653, 0.482], ["Si", 0.8353, 0.0014, 0.4821], ["Si", 0.6674, 0.1678, 0.4836], ["Si", 0.8343, 0.5, 0.4839], ["Si", 0.0005, 0.832, 0.4836], ["Si", 0.9994, 0.3337, 0.4836], ["C", 0.1667, 0.5, 0.471], ["C", 0.3333, 0.8333, 0.471], ["C", 0.1667, 1.0, 0.471], ["C", 0.3333, 0.3333, 0.471], ["C", 0.5, 0.6667, 0.471], ["C", 0.5, 0.1667, 0.471], ["C", 0.6667, 0.5, 0.471], ["C", 0.8333, 0.8333, 0.471], ["C", 0.6667, 1.0, 0.471], ["C", 0.8333, 0.3333, 0.471], ["C", 0.0, 0.6667, 0.471], ["C", 0.0, 0.1667, 0.471], ["Si", 0.1667, 0.5, 0.4342], ["Si", 0.3333, 0.8333, 0.4342], ["Si", 0.1667, 1.0, 0.4342], ["Si", 0.3333, 0.3333, 0.4342], ["Si", 0.5, 0.6667, 0.4342], ["Si", 0.5, 0.1667, 0.4342], ["Si", 0.6667, 0.5, 0.4342], ["Si", 0.8333, 0.8333, 0.4342], ["Si", 0.6667, 1.0, 0.4342], ["Si", 0.8333, 0.3333, 0.4342], ["Si", 0.0, 0.6667, 0.4342], ["Si", 0.0, 0.1667, 0.4342], ["C", 0.1667, 0.6667, 0.422], ["C", 0.3333, 0.0, 0.422], ["C", 0.1667, 0.1667, 0.422], ["C", 0.3333, 0.5, 0.422], ["C", 0.5, 0.8333, 0.422], ["C", 0.5, 0.3333, 0.422], ["C", 0.6667, 0.6667, 0.422], ["C", 0.8333, 0.0, 0.422], ["C", 0.6667, 0.1667, 0.422], ["C", 0.8333, 0.5, 0.422], ["C", 0.0, 0.8333, 0.422], ["C", 0.0, 0.3333, 0.422], ["Si", 0.1667, 0.6667, 0.3853], ["Si", 0.3333, 0.0, 0.3853], ["Si", 0.1667, 0.1667, 0.3853], ["Si", 0.3333, 0.5, 0.3853], ["Si", 0.5, 0.8333, 0.3853], ["Si", 0.5, 0.3333, 0.3853], ["Si", 0.6667, 0.6667, 0.3853], ["Si", 0.8333, 0.0, 0.3853], ["Si", 0.6667, 0.1667, 0.3853], ["Si", 0.8333, 0.5, 0.3853], ["Si", 0.0, 0.8333, 0.3853], ["Si", 0.0, 0.3333, 0.3853], ["C", 1.0, 0.5, 0.3732], ["C", 0.1667, 0.8333, 0.3732], ["C", 0.0, 0.0, 0.3732], ["C", 0.1667, 0.3333, 0.3732], ["C", 0.3333, 0.6667, 0.3732], ["C", 0.3333, 0.1667, 0.3732], ["C", 0.5, 0.5, 0.3732], ["C", 0.6667, 0.8333, 0.3732], ["C", 0.5, 1.0, 0.3732], ["C", 0.6667, 0.3333, 0.3732], ["C", 0.8333, 0.6667, 0.3732], ["C", 0.8333, 0.1667, 0.3732], ["Si", 1.0, 0.5, 0.3365], ["Si", 0.1667, 0.8333, 0.3365], ["Si", 0.0, 0.0, 0.3365], ["Si", 0.1667, 0.3333, 0.3365], ["Si", 0.3333, 0.6667, 0.3365], ["Si", 0.3333, 0.1667, 0.3365], ["Si", 0.5, 0.5, 0.3365], ["Si", 0.6667, 0.8333, 0.3365], ["Si", 0.5, 1.0, 0.3365], ["Si", 0.6667, 0.3333, 0.3365], ["Si", 0.8333, 0.6667, 0.3365], ["Si", 0.8333, 0.1667, 0.3365], ["C", 0.1667, 0.6667, 0.3242], ["C", 0.3333, 0.0, 0.3242], ["C", 0.1667, 0.1667, 0.3242], ["C", 0.3333, 0.5, 0.3242], ["C", 0.5, 0.8333, 0.3242], ["C", 0.5, 0.3333, 0.3242], ["C", 0.6667, 0.6667, 0.3242], ["C", 0.8333, 0.0, 0.3242], ["C", 0.6667, 0.1667, 0.3242], ["C", 0.8333, 0.5, 0.3242], ["C", 0.0, 0.8333, 0.3242], ["C", 0.0, 0.3333, 0.3242], ["H", 0.1667, 0.6667, 0.3035], ["H", 0.3333, 0.0, 0.3035], ["H", 0.1667, 0.1667, 0.3035], ["H", 0.3333, 0.5, 0.3035], ["H", 0.5, 0.8333, 0.3035], ["H", 0.5, 0.3333, 0.3035], ["H", 0.6667, 0.6667, 0.3035], ["H", 0.8333, 0.0, 0.3035], ["H", 0.6667, 0.1667, 0.3035], ["H", 0.8333, 0.5, 0.3035], ["H", 0.0, 0.8333, 0.3035], ["H", 0.0, 0.3333, 0.3035], ["Si", 0.0013, 0.4994, 0.9991], ["Si", 0.1638, 0.8324, 0.9986], ["Si", 0.9919, 0.0001, 0.9979], ["Si", 0.1729, 0.3322, 0.9986], ["Si", 0.3302, 0.6683, 0.0009], ["Si", 0.3323, 0.1647, 0.9988], ["Si", 0.5015, 0.4986, 0.0098], ["Si", 0.6593, 0.8252, 0.0011], ["Si", 0.4983, 0.9943, 0.9983], ["Si", 0.6704, 0.3395, 0.9991], ["Si", 0.8331, 0.6677, 0.9986], ["Si", 0.8296, 0.1657, 0.9982], ["C", 0.1642, 0.6669, 0.0122], ["C", 0.3332, 0.9984, 0.011], ["C", 0.1653, 0.1641, 0.0112], ["C", 0.3339, 0.5009, 0.0127], ["C", 0.4973, 0.8318, 0.0129], ["C", 0.499, 0.3302, 0.0125], ["C", 0.6685, 0.6651, 0.0138], ["C", 0.8268, 0.9975, 0.0116], ["C", 0.6639, 0.167, 0.0107], ["C", 0.8357, 0.5021, 0.0119], ["C", 0.9985, 0.8354, 0.0109], ["C", 0.002, 0.3312, 0.0107], ["Si", 0.1658, 0.6674, 0.0486], ["Si", 0.3328, 0.9992, 0.048], ["Si", 0.1654, 0.1651, 0.048], ["Si", 0.3323, 0.5001, 0.0499], ["Si", 0.4995, 0.8342, 0.049], ["Si", 0.4998, 0.3313, 0.0497], ["Si", 0.6684, 0.6674, 0.0502], ["Si", 0.8322, 0.0001, 0.0482], ["Si", 0.6664, 0.1665, 0.0479], ["Si", 0.8347, 0.5006, 0.0483], ["Si", 0.0002, 0.8337, 0.0479], ["Si", 0.9999, 0.332, 0.0479], ["C", 0.1667, 0.5, 0.061], ["C", 0.3333, 0.8333, 0.061], ["C", 0.1667, 1.0, 0.061], ["C", 0.3333, 0.3333, 0.061], ["C", 0.5, 0.6667, 0.061], ["C", 0.5, 0.1667, 0.061], ["C", 0.6667, 0.5, 0.061], ["C", 0.8333, 0.8333, 0.061], ["C", 0.6667, 1.0, 0.061], ["C", 0.8333, 0.3333, 0.061], ["C", 0.0, 0.6667, 0.061], ["C", 0.0, 0.1667, 0.061], ["Si", 0.1667, 0.5, 0.0978], ["Si", 0.3333, 0.8333, 0.0978], ["Si", 0.1667, 1.0, 0.0978], ["Si", 0.3333, 0.3333, 0.0978], ["Si", 0.5, 0.6667, 0.0978], ["Si", 0.5, 0.1667, 0.0978], ["Si", 0.6667, 0.5, 0.0978], ["Si", 0.8333, 0.8333, 0.0978], ["Si", 0.6667, 1.0, 0.0978], ["Si", 0.8333, 0.3333, 0.0978], ["Si", 0.0, 0.6667, 0.0978], ["Si", 0.0, 0.1667, 0.0978], ["C", 0.1667, 0.6667, 0.11], ["C", 0.3333, 0.0, 0.11], ["C", 0.1667, 0.1667, 0.11], ["C", 0.3333, 0.5, 0.11], ["C", 0.5, 0.8333, 0.11], ["C", 0.5, 0.3333, 0.11], ["C", 0.6667, 0.6667, 0.11], ["C", 0.8333, 0.0, 0.11], ["C", 0.6667, 0.1667, 0.11], ["C", 0.8333, 0.5, 0.11], ["C", 0.0, 0.8333, 0.11], ["C", 0.0, 0.3333, 0.11], ["Si", 0.1667, 0.6667, 0.1466], ["Si", 0.3333, 0.0, 0.1466], ["Si", 0.1667, 0.1667, 0.1466], ["Si", 0.3333, 0.5, 0.1466], ["Si", 0.5, 0.8333, 0.1466], ["Si", 0.5, 0.3333, 0.1466], ["Si", 0.6667, 0.6667, 0.1466], ["Si", 0.8333, 0.0, 0.1466], ["Si", 0.6667, 0.1667, 0.1466], ["Si", 0.8333, 0.5, 0.1466], ["Si", 0.0, 0.8333, 0.1466], ["Si", 0.0, 0.3333, 0.1466], ["C", 1.0, 0.5, 0.1587], ["C", 0.1667, 0.8333, 0.1587], ["C", 0.0, 0.0, 0.1587], ["C", 0.1667, 0.3333, 0.1587], ["C", 0.3333, 0.6667, 0.1587], ["C", 0.3333, 0.1667, 0.1587], ["C", 0.5, 0.5, 0.1587], ["C", 0.6667, 0.8333, 0.1587], ["C", 0.5, 1.0, 0.1587], ["C", 0.6667, 0.3333, 0.1587], ["C", 0.8333, 0.6667, 0.1587], ["C", 0.8333, 0.1667, 0.1587], ["Si", 1.0, 0.5, 0.1955], ["Si", 0.1667, 0.8333, 0.1955], ["Si", 0.0, 0.0, 0.1955], ["Si", 0.1667, 0.3333, 0.1955], ["Si", 0.3333, 0.6667, 0.1955], ["Si", 0.3333, 0.1667, 0.1955], ["Si", 0.5, 0.5, 0.1955], ["Si", 0.6667, 0.8333, 0.1955], ["Si", 0.5, 1.0, 0.1955], ["Si", 0.6667, 0.3333, 0.1955], ["Si", 0.8333, 0.6667, 0.1955], ["Si", 0.8333, 0.1667, 0.1955], ["C", 0.1667, 0.6667, 0.2078], ["C", 0.3333, 0.0, 0.2078], ["C", 0.1667, 0.1667, 0.2078], ["C", 0.3333, 0.5, 0.2078], ["C", 0.5, 0.8333, 0.2078], ["C", 0.5, 0.3333, 0.2078], ["C", 0.6667, 0.6667, 0.2078], ["C", 0.8333, 0.0, 0.2078], ["C", 0.6667, 0.1667, 0.2078], ["C", 0.8333, 0.5, 0.2078], ["C", 0.0, 0.8333, 0.2078], ["C", 0.0, 0.3333, 0.2078], ["H", 0.1667, 0.6667, 0.2285], ["H", 0.3333, 0.0, 0.2285], ["H", 0.1667, 0.1667, 0.2285], ["H", 0.3333, 0.5, 0.2285], ["H", 0.5, 0.8333, 0.2285], ["H", 0.5, 0.3333, 0.2285], ["H", 0.6667, 0.6667, 0.2285], ["H", 0.8333, 0.0, 0.2285], ["H", 0.6667, 0.1667, 0.2285], ["H", 0.8333, 0.5, 0.2285], ["H", 0.0, 0.8333, 0.2285], ["H", 0.0, 0.3333, 0.2285], ["Sr", 0.0613, 0.4139, 0.8172], ["Y", 0.2935, 0.7778, 0.9386], ["O", 0.1637, 0.6194, 0.8492], ["Sr", 0.5085, 0.3808, 0.5897], ["O", 0.7169, 0.3027, 0.906], ["O", 0.782, 0.53, 0.7254], ["O", 0.5334, 0.1721, 0.6163], ["O", 0.3466, 0.1729, 0.9673], ["O", 0.276, 0.4033, 0.6185], ["O", 0.3311, 0.9753, 0.9123], ["Sr", 0.7983, 0.5129, 0.6772], ["Sr", 0.9424, 0.9625, 0.6549], ["O", 0.343, 0.6827, 0.5633], ["O", 0.5551, 0.6759, 0.7389], ["Sr", 0.4761, 0.833, 0.7052], ["O", 0.1701, 0.3862, 0.737], ["Sr", 0.3186, 0.362, 0.7012], ["Sr", 0.1803, 0.9506, 0.7045], ["O", 0.6607, 0.3293, 0.5643], ["O", 0.762, 0.6805, 0.7861], ["O", 0.236, 0.7683, 0.7315], ["O", 0.887, 0.4753, 0.7973], ["Sr", 0.5511, 0.1746, 0.871], ["O", 0.0077, 0.5004, 0.5656], ["Sr", 0.0616, 0.1465, 0.5922], ["Sr", 0.6019, 0.4805, 0.7582], ["O", 0.6185, 0.0531, 0.7307], ["O", 0.442, 0.7079, 0.9184], ["O", 0.0054, 0.8797, 0.8506], ["Sr", 0.4021, 0.9975, 0.7618], ["O", 0.8404, 0.146, 0.5641], ["O", 0.1107, 0.6215, 0.9099], ["Sr", 0.5769, 0.2182, 0.707], ["O", 0.5014, 0.8807, 0.7879], ["O", 0.6685, 0.359, 0.9681], ["Sr", 0.0595, 0.3472, 0.6506], ["O", 0.9478, 0.9788, 0.7393], ["O", 0.821, 0.1648, 0.9664], ["Sr", 0.3618, 0.1661, 0.6491], ["O", 0.8767, 0.3327, 0.6857], ["Sr", 0.4584, 0.5603, 0.9525], ["O", 0.1453, 0.1592, 0.6745], ["Sr", 0.238, 0.7654, 0.6467], ["O", 0.6345, 0.7856, 0.9706], ["Sr", 0.6734, 0.2573, 0.8105], ["Sr", 0.1994, 0.0152, 0.8197], ["Sr", 0.5847, 0.8192, 0.5805], ["O", 0.6112, 0.3877, 0.8409], ["O", 0.9628, 0.7714, 0.6788], ["Sr", 0.402, 0.3939, 0.8184], ["O", 0.3247, 0.6583, 0.9696], ["O", 0.1937, 0.8262, 0.7925], ["Sr", 0.5333, 0.1725, 0.9403], ["O", 0.1956, 0.9396, 0.6207], ["O", 0.817, 0.671, 0.9677], ["Sr", 0.8594, 0.1241, 0.7128], ["O", 0.8105, 0.6534, 0.5645], ["O", 0.1852, 0.8425, 0.5639], ["O", 0.516, 0.9915, 0.564], ["O", 0.8815, 0.1277, 0.627], ["Sr", 0.0854, 0.5234, 0.7113], ["Sr", 0.1562, 0.0156, 0.9414], ["Sr", 0.4483, 0.5819, 0.6477], ["O", 0.3707, 0.9685, 0.8436], ["Sr", 0.174, 0.8246, 0.8762], ["O", 0.0727, 0.3014, 0.8908], ["Sr", 0.2685, 0.5554, 0.8867], ["O", 0.0058, 0.4988, 0.9676], ["Sr", 0.7974, 0.2821, 0.5934], ["O", 0.1667, 0.8334, 0.9667], ["Sr", 0.0258, 0.3279, 0.9414], ["Sr", 0.3328, 0.628, 0.7604], ["O", 0.9762, 0.9644, 0.5639], ["O", 0.4693, 0.7922, 0.6235], ["Sr", 0.978, 0.1138, 0.8562], ["O", 0.2722, 0.5749, 0.6781], ["Sr", 0.7848, 0.7633, 0.713], ["O", 0.4131, 0.9986, 0.6768], ["O", 0.5057, 0.55, 0.5633], ["Sr", 0.1753, 0.1864, 0.7594], ["Sr", 0.9996, 0.7079, 0.5919], ["O", 0.979, 0.0106, 0.9666], ["O", 0.3495, 0.1804, 0.7267], ["Sr", 0.9228, 0.4044, 0.8791], ["Sr", 0.9751, 0.6706, 0.7668], ["O", 0.4258, 0.2409, 0.7859], ["Y", 0.2044, 0.5183, 0.5899], ["O", 0.2089, 0.3509, 0.9675], ["Sr", 0.6327, 0.0268, 0.6456], ["O", 0.4974, 0.9739, 0.9662], ["O", 0.1436, 0.2172, 0.8197], ["O", 0.0698, 0.5447, 0.6211], ["O", 0.3179, 0.5642, 0.8046], ["Sr", 0.7074, 0.8645, 0.7715], ["Sr", 0.8326, 0.6305, 0.8275], ["Y", 0.3304, 0.7806, 0.8182], ["O", 0.1692, 0.3441, 0.5637], ["O", 0.8304, 0.2298, 0.8431], ["O", 0.3319, 0.1689, 0.5658], ["Sr", 0.8577, 0.5329, 0.9399], ["Sr", 0.6963, 0.9529, 0.9417], ["O", 0.5321, 0.4155, 0.6706], ["Y", 0.3599, 0.0115, 0.5887], ["O", 0.7243, 0.9153, 0.6821]]}, "definitions": "The barrier for holes is the channel's valence edge less the insulator's, and that for electrons is the insulator's conduction edge less the channel's. By our own rule, the glass's valence edge passes over one filled level for every 20 anions, which in oxides usually puts it 0.2 to 0.7 eV under the highest, and with nitrogen can put it further. Its conduction edge passes over up to as many empty levels that are spread over fewer than ten atoms.", "run_times": ["r²SCAN and HSE06 on the channel's crystal (8 atoms): 8 s on 16 vCPUs (Intel Xeon).", "melt, quench and vibrations of the glass with PET-MAD, 6 runs (92 atoms): 932 to 1,535 s each on 4 vCPUs (AMD EPYC, Intel Xeon).", "r²SCAN relaxation of the glass in the DFT code, 6 runs (92 atoms): 457 to 1,590 s each on 16 vCPUs (Intel Xeon).", "levels of the glass in the DFT code, once with HSE06 and twice with dielectric-dependent PBE0, 6 runs (92 atoms): 335 to 701 s each on 16 vCPUs (Intel Xeon).", "melt and quench of the insulator on the channel with PET-MAD, 10 runs (272 atoms): 729 to 3,270 s each on 16 vCPUs (AMD EPYC, Intel Xeon).", "r²SCAN relaxation of the stack in the DFT code, 10 runs (368 atoms): 318 to 1,386 s each on 16 vCPUs (Intel Xeon)."]}